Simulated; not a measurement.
{"formula": "MnGeP2", "space_group": "I-42d", "property": "a U for most anions' p and metals' d shells, and the gap", "method": {"name": "ACBN0, starting from the crystal as relaxed in r²SCAN", "program": "Octopus 16.4; Quantum ESPRESSO 7.5", "run_in": "PBEsol+U by ACBN0", "as_run": ["Octopus calculated a U, less its J, for each shell below, from its own orbitals and occupations by ACBN0, self-consistently in PBEsol, starting from the ground state's magnetic order, without spin–orbit coupling and with no atom moved."], "by_quantity": ["band gap: PBEsol with ACBN0's U's"], "in_general": "ACBN0 gives most anions' p shells and most metals' filled or filling d shells a U, from their Hartree–Fock energy, self-consistently in PBEsol without spin–orbit coupling. Its orbitals aren't orthogonalised, which can change gaps by 1 eV. A magnet starts from its ground state's order, and its orbitals' states aren't searched. On 67 crystals, four magnetic, our tests missed measured gaps by 0.5 eV on average, and by up to 2.4. Octopus calculates the U's and the bands, and Quantum ESPRESSO checks the gap with the same U's. Our own scripts read the gaps from them."}, "notes": ["Octopus calculated a U, less its J, for each shell below, from its own orbitals and occupations by ACBN0, self-consistently in PBEsol, starting from the ground state's magnetic order, without spin–orbit coupling and with no atom moved.", "Hubbard U: Ge 3d 20.75, Mn 3d 5.87 and P 3p 2.30 eV. No other shell gets one. A state counts towards a U by its share on that shell, so the U is smaller, often by half, where the shell's band mixes with another.", "The band edges were sought on the k-mesh, and at the ground state's own edges and nearest valleys."], "values": {"band_gap_by_ACBN0_in_eV": 1.54, "mean_U_of_the_most_electronegative_anion's_p_shell_by_ACBN0_in_eV": 2.3}, "structure": {"cell": {"a": 5.578, "c": 10.585}, "sites": [["Mn", "4a", 0, 0, 0], ["Ge", "4b", 0, 0, 0.5], ["P", "8d", 0.2631, 0.25, 0.125]], "relaxed_in": "r²SCAN", "starting_structure": "a calculated one from the Alexandria database"}, "notes_on_the_results": {"notes": ["Band gap: those U's give 1.54 eV (Quantum ESPRESSO, which checks it, gives 1.57 eV). In plain PBEsol, on the same structure, the gap is 0.65 eV.", "Moments in those shells, with the ground state's in atomic spheres after them: Mn 3d 4.51 (3.91) μB."]}, "run_times": {"this_calculation": ["Octopus, PBEsol ACBN0 self-consistent DFT+U ground state with a second run without U (8 atoms, 32 k-points, 40×34×40 real-space grid, spin-polarised): 43 min on 16 vCPUs (AMD EPYC)."]}}